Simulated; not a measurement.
{"formula": "La4AsS3", "space_group": "I4/mmm", "property": "surface energy and work function", "of": {"face": "(1 0 1)", "terminations": ["LaS, with LaS at 1.33 Å and LaAs at 2.66 Å beneath it as cut", "LaS, with LaAs at 1.34 Å beneath it as cut"]}, "method": {"name": "r²SCAN+rVV10 on a slab", "program": "dft", "known_error": "In our r²SCAN tests, work functions were 0.2 eV too low on average and up to 0.7 (37 faces of 16 crystals), and five elements' mean surface energies within 21% of measurement; compounds' are untested."}, "notes": ["The surface stress is rough: in our test on one face of a metal, it went from 0.8 to 1.9 N/m with the mesh and the thickness.", "The cut breaks 12.6 La–S (2.95 to 2.98 Å) and 2.5 La–As (2.98 Å) bonds per nm², for the two new faces together.", "The slab's two sides differ, so its energy and stress are their means, and any pair of numbers is in the order of the terminations.", "The slab is bare and stoichiometric. A learned potential (PET-OMat) chose its cut and starting positions, from which r²SCAN+rVV10 relaxed it, with its middle held. A reconstruction may have been missed, and no other thickness was tried."], "values": {"mean_surface_energy_J_per_m2": 1.11, "work_function_eV": [1.95, 2.25], "mean_tensile_surface_stress_averaged_over_directions_N_per_m": 0.8, "outer_atoms_move_out_from_slab_middle_A": [{"S": 0.04, "La": -0.17}, {"S": -0.05, "La": -0.22}]}, "structure": {"cell": {"a": 5.951, "c": 11.882}, "sites": [["La", "4c", 0, 0.5, 0], ["La", "4e", 0, 0, 0.2518], ["As", "2a", 0, 0, 0], ["S", "2b", 0, 0, 0.5], ["S", "4d", 0, 0.5, 0.25]], "relaxed_in": "r²SCAN+rVV10", "starting_structure": "a calculated one from the Alexandria database", "slab": {"atoms": 24, "thickness_A": 16.0, "surface_cell": {"a": 5.95, "b": 7.28, "gamma": 114.1}}}, "ground_state": {"method": "r²SCAN+rVV10", "program": "dft", "energy_above_hull_meV_per_atom": 3, "magnetic_order": "none"}, "notes_on_the_results": {"notes": ["Another cut of this face gives 1.13 J/m²."]}, "run_times": {"this_property": ["The learned potential PET-OMat, first guess at the structure, which DFT may not use (8 atoms): 8 s on 4 vCPUs (Intel Xeon).", "The learned potential PET-OMat, screening and relaxations of candidate slabs, 3 runs (at most 112 atoms): from 33 s (1 face) to 1.9 min (13 faces) on 16 vCPUs (AMD EPYC), summing to 3.1 min.", "r²SCAN+rVV10 relaxation in a fixed cell (32 atoms, 28 k-points, cell with vacuum, 5 steps): 42 s on 16 vCPUs (Intel Xeon).", "r²SCAN+rVV10 relaxation in a fixed cell, 3 runs (cell with vacuum): from 4 s (24 atoms, 49 k-points, 6 steps) to 6 s (24 atoms, 49 k-points, 5 steps) on one H100 GPU, summing to 16 s.", "r²SCAN+rVV10 single point, 2 runs (50 k-points, cell with vacuum): 4 s (32 atoms) and 5 s (48 atoms) on one H100 GPU.", "r²SCAN+rVV10 single point, 2 runs: 31 s (8 atoms, 1,100 k-points) and 64 s (24 atoms, 100 k-points, cell with vacuum) on 16 vCPUs.", "r²SCAN+rVV10 single point, 4 runs: from 49 s (8 atoms, 1,100 k-points) to 2.6 min (16 atoms, 650 k-points) on 4 vCPUs, summing to 6.8 min.", "Together these used 1.9 vCPU-hours and 25 s of an H100.", "These runs were for 4 cuts of its faces together."]}}